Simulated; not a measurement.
{"formula": "GdMg2", "space_group": "Fd-3m", "property": "surface energy and work function", "of": {"face": "(1 1 0)", "terminations": ["Mg, with GdMg at 1.52 Å beneath it as cut", "GdMg, with Mg at 1.52 Å beneath it as cut"]}, "method": {"name": "r²SCAN on a slab", "program": "dft", "known_error": "In our r²SCAN tests on four faces of Fe and Ni, work functions were 0.25 to 1.0 eV too low, and Fe's mean surface energy matched measurement; other magnets' are untested."}, "notes": ["The slab was started in the crystal's magnetic order, and no other was tried at the face.", "The surface stress is rough: in our test on one face of a metal, it went from 0.8 to 1.9 N/m with the mesh and the thickness.", "The moments are sizes, for each element's outermost atoms, however deep those lie. Each is within a sphere whose radius is about 0.4 of its atom's shortest bond, so a change in that bond at the face changes the value by that alone.", "The cut breaks 26.8 Gd–Mg (3.56 to 3.58 Å), 11.5 Mg–Mg (3.04 Å) and 3.8 Gd–Gd (3.73 Å) bonds per nm², for the two new faces together.", "The slab's two sides differ, so its energy and stress are their means, and any pair of numbers is in the order of the terminations.", "The slab is bare and stoichiometric. A learned potential (PET-OMat, with Tb for Gd) chose its cut and starting positions, from which r²SCAN relaxed it, with its middle held. A reconstruction may have been missed, and no other thickness was tried.", "The remaining notes are on the crystal's structure and ground state.", "r²SCAN can choose the wrong magnetic order in a metal."], "caution": "The crystal's structure or ground state is in some doubt; see the notes after the results.", "values": {"mean_surface_energy_J_per_m2": 0.99, "work_function_eV": [3.55, 3.31], "mean_tensile_surface_stress_averaged_over_directions_N_per_m": 0.3, "outer_atoms_move_out_from_slab_middle_A": [{"Mg": -0.07}, {"Mg": -0.08, "Gd": -0.24}], "moment_within_spheres_of_topmost_atoms_μB": [{"Gd": 7.55}, {"Gd": 7.66}], "their_moment_within_spheres_in_the_crystal_μB": [{"Gd": 7.65}, {"Gd": 7.65}]}, "structure": {"origin_choice": 2, "cell": {"a": 8.599}, "sites": [["Gd", "8a", 0.125, 0.125, 0.125], ["Mg", "16d", 0.5, 0.5, 0.5]], "relaxed_in": "r²SCAN", "starting_structure": "a measured one from the Crystallography Open Database", "slab": {"atoms": 48, "thickness_A": 12.1, "surface_cell": {"a": 10.52, "b": 10.55, "gamma": 70.6}}}, "ground_state": {"method": "r²SCAN", "program": "dft", "energy_above_hull_meV_per_atom": 0, "magnetic_order": "antiferromagnetic"}, "notes_on_the_results": {"notes": ["Another cut of this face gives 0.99 J/m².", "The remaining notes are on the crystal's structure and ground state.", "In its magnetic order, a distortion shifts atoms by up to 0.01 Å, which is averaged out in the structure that is given."]}, "run_times": {"this_property": ["The learned potential PET-OMat, first guess at the structure, which DFT may not use (12 atoms): 9 s on 4 vCPUs (Intel Xeon).", "The learned potential PET-OMat, screening and relaxations of candidate slabs, 4 runs (at most 96 atoms): from 37 s (1 face) to 2.0 min (7 faces) on 16 vCPUs (AMD EPYC), summing to 4.3 min.", "r²SCAN relaxation in a fixed cell, 6 runs (spin-polarised, cell with vacuum): from 64 s (24 atoms, 36 k-points, 5 steps) to 4.8 min (48 atoms, 24 k-points, 4 steps) on 16 vCPUs (AMD EPYC), summing to 17 min.", "r²SCAN single point, 10 runs (spin-polarised): from 40 s (12 atoms, 567 k-points) to 6.5 min (48 atoms, 54 k-points, cell with vacuum) on 16 vCPUs (AMD EPYC), summing to 27 min.", "Together these used 13 vCPU-hours.", "These runs were for 6 cuts of its faces together."]}}